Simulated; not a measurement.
{"material": "amorphous SiO₂/largely crystalline HfO₂ with an oxide layer of Lu", "family": "dipole layers between amorphous silica and largely crystalline hafnia", "design": {"dopant": "Lu", "codopant": null, "share": 50}, "added_cations_1e14_per_cm2": {"Lu": 7.26}, "method": "Learned potentials made this structure. NEP89 quenched the two films, and PET-MAD relaxed them, and then, with every mass set to 25 u, melted the middle of the stack at 5000 K, held it at 3200 K for 4.5 ps, cooled it to 1400 K in 9 ps and then to 100 K, and relaxed it. r²SCAN at 500 eV (PAW, Γ point, dipole correction) then relaxed it for up to 12 steps, towards 0.12 eV/Å. Atoms tagged 0 stayed where the potentials put them, and those tagged 2 moved as one body. The undoped stacks' and crystalline oxides' values were calculated beforehand in the DFT code, with the same PAW files. A threshold shift is the vacuum step of a blank, which is the same stack with a layer of HfO₂, less this stack's.", "check_against_measurements": "This method missed its check: for six elements, differences between mean shifts were 0.32 V off, where 0.25 was allowed and predicting no change gives 0.44. That supports a large change's direction, and not its size. The other quantities are unchecked. No measured shift was compared for Lu.", "limits": "There is no silicon channel, gate metal or fixed charge, and the layer was put at the interface by hand. The potentials have no explicit long-range electrostatics. PET-MAD's energies favour large dipoles more than r²SCAN's do, so it probably exaggerates differences between layers. The slab's free faces can set its gap. The melt's height is fixed by an assumed volume for each oxide, which the added thickness mostly repeats.", "note": "This is one small glass. Its step scatters from glass to glass by 0.6 to 1.2 V, depending on the layer, so only the mean of many is a prediction. A state's shares are as the DFT code divides it among the atoms, and another division would give other shares.", "zero_of_the_shifts": "The blank only adds HfO₂ to HfO₂, which should shift nothing, yet its vacuum step lies 0.26 ± 0.05 V from that of the stack with no layer, for an unknown cause. So the zero of these shifts is unsure by about that much, and those from the blank were mostly more negative than the measured ones. This layer's mean shift is negative from the blank and positive from the stack with no layer, so the calculation doesn't show which way it moves a threshold.", "threshold_shift_of_all_cells_V": {"mean": -0.252, "standard_error": 0.076, "cells": 128, "mean_from_the_stack_with_no_layer": 0.013}, "r2SCAN": {"vacuum_step_hafnia_less_silica_eV": -0.22, "slab_gap_eV": 4.107, "highest_filled_state_shares": {"O": 0.88, "Si": 0.0, "Hf": 0.02, "Lu": 0.1}, "lowest_empty_state_shares": {"O": 0.69, "Si": 0.21, "Hf": 0.03, "Lu": 0.07}, "threshold_shift_V": -1.273, "largest_force_left_eV_per_angstrom": 0.178, "dopants": {"Lu": {"effective_coordination_number": 5.19, "oxygen_bond_angstrom": 2.185, "share_of_its_oxygens_on_Si": 0.32, "share_of_its_oxygens_on_Hf": 0.68}}, "Si_O_Si_bridges": 43, "oxygens_on_one_Si": 9, "O_O_bonds": 0}, "HSE06_on_that_structure": {"vacuum_step_hafnia_less_silica_eV": -0.263, "slab_gap_eV": 5.114}, "structure_from_the_learned_potentials": {"cell_angstrom": [10.5, 10.5, 29.0], "elements": "O Si Si O O Si Si O O Si O O Si O O O O O Si O O O O O O O O O Si O O Si O O O Si Si O O O Si O O O Si O O Si O O Si Si Si O Si O O O O Si O O Si Si Si O Si Si O O O O Hf Hf O Hf Hf O O O Hf Hf O O O O O O O O O O Hf O O O Hf Hf Hf O O O O O O Hf O Hf O O O O O O O O O Hf Hf Hf O O O Hf O O O Hf O O Hf Hf Hf O O Hf O O Hf O O Hf O Hf Lu Lu O O O Lu O Lu O O O O O O Lu Lu O Lu O Lu", "tags": "10001011111010010011000010101010111011110000100001011100011010100010011012111211221212221212222112122111222112121122222121111112121121222211112211111111111111111111", "positions_angstrom": [[2.407, 1.306, 10.168], [2.773, 7.508, 6.047], [5.548, 6.995, 6.851], [3.584, 1.217, 7.792], [4.379, 7.116, 12.082], [3.217, 6.475, 8.558], [10.428, 4.489, 10.349], [2.51, 2.905, 15.013], [4.461, 10.348, 10.078], [1.298, 7.174, 10.898], [8.24, 2.524, 9.178], [2.497, 7.604, 7.647], [10.257, 0.738, 13.064], [8.548, 8.969, 5.889], [0.393, 4.509, 6.626], [6.323, 9.745, 20.108], [6.854, 7.806, 7.363], [10.115, 5.268, 8.989], [3.815, 1.114, 9.391], [1.836, 7.838, 12.249], [9.142, 8.653, 8.46], [6.147, 5.694, 6.09], [2.276, 0.732, 5.66], [8.913, 0.657, 7.426], [3.174, 4.838, 12.456], [10.33, 0.14, 5.282], [0.663, 3.122, 9.873], [8.212, 4.478, 7.333], [0.855, 1.566, 10.398], [4.796, 1.503, 5.51], [9.131, 4.045, 11.199], [2.027, 4.667, 6.58], [2.771, 6.672, 10.168], [0.042, 0.297, 9.719], [4.741, 2.394, 9.871], [0.05, 9.358, 8.88], [5.38, 3.818, 9.544], [0.477, 1.711, 11.952], [6.755, 9.901, 12.186], [3.769, 9.353, 13.406], [6.69, 4.342, 6.79], [7.545, 0.778, 5.166], [4.416, 7.71, 5.895], [2.776, 3.269, 6.17], [7.86, 0.225, 11.414], [5.593, 3.934, 7.932], [2.401, 5.958, 5.612], [9.656, 5.201, 7.441], [9.346, 6.672, 6.83], [6.326, 9.859, 16.385], [8.824, 0.057, 5.894], [3.812, 5.764, 11.376], [8.794, 1.526, 15.602], [0.698, 8.225, 9.868], [1.202, 10.078, 5.987], [2.55, 5.073, 8.068], [4.798, 6.534, 8.212], [9.372, 1.676, 14.075], [4.454, 5.007, 10.129], [6.364, 1.635, 5.923], [6.674, 4.068, 10.469], [6.475, 1.238, 7.505], [7.937, 3.095, 10.681], [3.366, 1.736, 6.277], [7.773, 1.135, 8.489], [0.888, 9.844, 7.578], [3.27, 7.87, 13.072], [8.456, 7.984, 7.155], [6.737, 3.186, 5.678], [0.612, 5.736, 11.186], [7.664, 0.116, 9.764], [1.851, 8.677, 5.394], [9.673, 0.548, 18.308], [4.567, 2.124, 23.408], [8.151, 9.603, 18.245], [8.126, 3.311, 19.626], [1.083, 8.599, 19.667], [2.816, 0.975, 23.832], [1.052, 10.128, 18.259], [2.828, 1.98, 20.024], [2.813, 10.041, 22.305], [6.319, 10.04, 22.303], [0.828, 4.585, 18.23], [4.566, 3.377, 21.826], [4.502, 1.452, 13.738], [6.318, 8.667, 23.773], [9.816, 8.666, 23.784], [8.077, 8.629, 21.822], [6.326, 4.048, 20.209], [2.814, 6.228, 23.834], [5.272, 4.493, 15.671], [4.566, 0.652, 22.017], [9.814, 4.786, 22.309], [8.066, 5.904, 22.014], [6.317, 0.975, 23.831], [2.776, 7.3, 19.817], [8.012, 8.264, 19.742], [4.566, 7.374, 23.405], [4.485, 3.287, 19.741], [1.058, 8.628, 21.822], [8.068, 3.379, 21.825], [9.966, 2.074, 19.634], [4.478, 9.54, 18.219], [2.802, 9.8, 20.159], [1.065, 0.655, 22.016], [2.813, 4.788, 22.312], [4.565, 5.902, 22.019], [1.162, 3.141, 19.701], [1.692, 2.181, 17.878], [6.318, 3.416, 23.779], [2.779, 4.533, 20.156], [8.068, 0.655, 22.013], [9.273, 10.326, 12.11], [3.825, 0.94, 16.525], [1.065, 3.377, 21.829], [2.812, 8.667, 23.773], [6.316, 6.226, 23.832], [8.068, 2.122, 23.407], [6.316, 4.788, 22.308], [6.066, 5.651, 17.224], [4.567, 8.627, 21.822], [9.713, 2.393, 16.648], [9.156, 0.05, 16.228], [2.973, 0.645, 18.434], [8.327, 7.16, 17.9], [9.815, 9.822, 20.13], [7.981, 4.66, 18.105], [8.068, 7.374, 23.404], [7.25, 1.937, 15.673], [9.812, 3.414, 23.783], [6.32, 0.189, 18.226], [1.332, 7.506, 15.892], [1.063, 7.375, 23.406], [6.302, 7.167, 19.684], [9.813, 6.223, 23.834], [9.816, 10.036, 22.307], [9.816, 0.971, 23.834], [1.064, 5.903, 22.018], [4.581, 8.214, 19.731], [9.73, 4.575, 20.178], [0.881, 10.483, 13.876], [9.736, 5.899, 18.563], [2.816, 3.417, 23.784], [1.065, 2.121, 23.411], [4.893, 0.136, 12.139], [2.711, 0.555, 14.728], [1.965, 5.494, 16.091], [4.529, 4.49, 18.156], [0.931, 7.263, 17.916], [1.022, 3.431, 16.376], [7.735, 1.604, 18.635], [3.394, 4.803, 14.601], [9.994, 7.65, 15.428], [4.468, 6.991, 17.694], [3.082, 7.042, 14.439], [4.984, 1.642, 18.715], [2.52, 9.096, 15.974], [6.389, 7.137, 15.945], [2.751, 5.781, 18.338], [4.66, 8.572, 16.225], [7.617, 1.86, 11.657], [8.167, 8.512, 16.225], [9.851, 7.257, 20.007], [5.23, 2.26, 15.533]]}, "structure_after_r2SCAN": {"cell_angstrom": [10.5, 10.5, 29.0], "elements": "O Si Si O O Si Si O O Si O O Si O O O O O Si O O O O O O O O O Si O O Si O O O Si Si O O O Si O O O Si O O Si O O Si Si Si O Si O O O O Si O O Si Si Si O Si Si O O O O Hf Hf O Hf Hf O O O Hf Hf O O O O O O O O O O Hf O O O Hf Hf Hf O O O O O O Hf O Hf O O O O O O O O O Hf Hf Hf O O O Hf O O O Hf O O Hf Hf Hf O O Hf O O Hf O O Hf O Hf Lu Lu O O O Lu O Lu O O O O O O Lu Lu O Lu O Lu", "tags": "10001011111010010011000010101010111011110000100001011100011010100010011012111211221212221212222112122111222112121122222121111112121121222211112211111111111111111111", "positions_angstrom": [[2.39, 1.354, 10.187], [2.773, 7.508, 6.047], [5.548, 6.995, 6.851], [3.584, 1.217, 7.792], [4.265, 6.71, 12.164], [3.217, 6.475, 8.558], [10.384, 4.476, 10.352], [1.997, 2.286, 14.803], [4.278, 10.186, 10.021], [1.266, 7.129, 10.87], [8.244, 2.513, 9.186], [2.497, 7.604, 7.647], [10.221, 0.482, 12.897], [8.548, 8.969, 5.889], [0.393, 4.509, 6.626], [5.739, 8.863, 19.899], [6.854, 7.806, 7.363], [10.115, 5.268, 8.989], [3.775, 1.048, 9.396], [1.829, 7.696, 12.247], [9.142, 8.653, 8.46], [6.147, 5.694, 6.09], [2.276, 0.732, 5.66], [8.913, 0.657, 7.426], [2.903, 4.472, 12.29], [10.33, 0.14, 5.282], [0.619, 3.116, 9.873], [8.212, 4.478, 7.333], [0.822, 1.567, 10.392], [4.796, 1.503, 5.51], [9.082, 4.052, 11.195], [2.027, 4.667, 6.58], [2.726, 6.581, 10.155], [0.031, 0.292, 9.699], [4.82, 2.244, 9.83], [0.05, 9.358, 8.88], [5.363, 3.712, 9.525], [0.309, 1.659, 11.911], [6.551, 9.902, 12.091], [3.792, 8.803, 13.668], [6.69, 4.342, 6.79], [7.545, 0.778, 5.166], [4.416, 7.71, 5.895], [2.776, 3.269, 6.17], [7.692, 0.216, 11.375], [5.593, 3.934, 7.932], [2.401, 5.958, 5.612], [9.656, 5.201, 7.441], [9.346, 6.672, 6.83], [5.808, 9.272, 16.183], [8.824, 0.057, 5.894], [3.643, 5.458, 11.34], [8.484, 0.863, 15.414], [0.714, 8.226, 9.864], [1.202, 10.078, 5.987], [2.55, 5.073, 8.068], [4.798, 6.534, 8.212], [9.575, 1.263, 14.207], [4.346, 4.842, 10.062], [6.364, 1.635, 5.923], [6.628, 4.027, 10.466], [6.475, 1.238, 7.505], [7.906, 3.078, 10.688], [3.366, 1.736, 6.277], [7.773, 1.135, 8.489], [0.888, 9.844, 7.578], [3.147, 7.417, 13.173], [8.456, 7.984, 7.155], [6.737, 3.186, 5.678], [0.548, 5.722, 11.185], [7.571, 0.108, 9.726], [1.851, 8.677, 5.394], [9.081, -0.194, 18.093], [3.95, 1.266, 23.188], [7.567, 8.865, 18.02], [7.518, 2.534, 19.418], [0.476, 7.827, 19.458], [2.199, 0.117, 23.613], [0.447, 9.43, 18.115], [2.15, 1.188, 19.818], [2.197, 9.183, 22.085], [5.702, 9.181, 22.084], [0.214, 3.841, 17.954], [3.95, 2.518, 21.607], [4.153, 1.027, 13.645], [5.702, 7.809, 23.554], [9.2, 7.808, 23.565], [7.461, 7.77, 21.602], [5.725, 3.28, 20.018], [2.197, 5.37, 23.614], [4.783, 3.835, 15.542], [3.95, -0.206, 21.798], [9.197, 3.928, 22.09], [7.449, 5.046, 21.794], [5.701, 0.116, 23.612], [2.144, 6.488, 19.618], [7.443, 7.492, 19.493], [3.949, 6.516, 23.185], [3.871, 2.546, 19.549], [0.441, 7.77, 21.602], [7.452, 2.52, 21.605], [9.348, 1.273, 19.45], [3.879, 8.816, 18.01], [2.227, 8.977, 19.93], [0.449, -0.203, 21.796], [2.196, 3.929, 22.092], [3.948, 5.043, 21.799], [0.539, 2.366, 19.449], [1.201, 1.493, 17.572], [5.701, 2.558, 23.56], [2.132, 3.734, 19.92], [7.452, -0.203, 21.793], [9.087, 10.206, 12.018], [3.549, 0.383, 16.455], [0.448, 2.519, 21.609], [2.195, 7.809, 23.553], [5.699, 5.368, 23.612], [7.452, 1.264, 23.187], [5.699, 3.93, 22.089], [5.534, 5.159, 17.256], [3.95, 7.768, 21.602], [9.148, 1.624, 16.7], [8.675, -0.662, 15.95], [2.405, -0.07, 18.233], [7.784, 6.409, 17.628], [9.174, 8.986, 19.918], [7.382, 3.942, 17.96], [7.451, 6.516, 23.185], [7.027, 1.344, 15.039], [9.195, 2.556, 23.563], [5.697, -0.571, 18.084], [0.817, 6.914, 15.746], [0.446, 6.517, 23.186], [5.679, 6.345, 19.177], [9.196, 5.364, 23.614], [9.2, 9.178, 22.087], [9.199, 0.113, 23.614], [0.447, 5.045, 21.798], [3.912, 7.435, 19.473], [9.153, 3.758, 19.951], [0.896, 10.027, 13.327], [9.145, 5.108, 18.357], [2.199, 2.559, 23.564], [0.448, 1.263, 23.191], [4.581, -0.331, 12.144], [2.406, 0.118, 14.667], [1.384, 4.843, 15.823], [4.017, 3.823, 18.024], [0.334, 6.564, 17.71], [0.408, 2.735, 16.065], [7.079, 0.892, 18.342], [2.962, 4.164, 14.474], [9.522, 7.11, 15.192], [3.746, 6.331, 17.444], [2.811, 6.487, 14.431], [4.394, 0.811, 18.796], [1.927, 8.579, 15.825], [5.814, 6.53, 15.831], [2.152, 5.002, 18.094], [4.101, 7.963, 15.987], [7.609, 1.845, 11.664], [7.608, 7.84, 16.002], [9.232, 6.446, 19.799], [5.035, 1.69, 15.433]]}, "run_times": ["melt and quench of 2 cells with the learned potential PET-MAD, 64 runs (164 atoms): 2,737 to 4,659 s each on 4 vCPUs (AMD EPYC, Intel Xeon).", "r²SCAN relaxation, 128 runs (164 atoms): 130 to 1,307 s each on 16 vCPUs (AMD EPYC, Intel Xeon).", "HSE06 single point, 4 runs (164 atoms): 473 to 563 s each on 16 vCPUs (AMD EPYC)."]}